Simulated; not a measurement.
{"formula": "La2CoPt3Si4", "space_group": "P-4m2", "property": "relaxed structure and formation energy", "method": {"name": "r²SCAN", "program": "dft", "known_error": "On magnetic metals in our tests, it missed measured formation enthalpies by 0.08 eV per atom and volumes by 2% on average. Its competing phases and elements may have used any of our builds. Put on one zero, their energies agreed within 0.13 meV per atom in nine of ten, but about one magnetic run in fifty ended in another state."}, "notes": ["A learned potential took the relaxation's first steps, and DFT finished it. No distortion of lower symmetry was looked for, except any that an order of spins or orbitals brings, so the crystal may be unstable against one.", "The values with spin–orbit coupling rest on a further run, with no atom moved and the spins started along c. All the others leave it out.", "The hull is built from a list of measured and predicted phases of these elements, in the same method. Most of those were relaxed by a learned potential and then loosely by DFT, which in a few left the potential's cell as it was.", "In our tests the cohesive energies of 22 transition metals missed by 0.4 eV per atom on average, and a compound carries its elements' errors in proportion.", "The states at the Fermi level are averaged over about 0.1 eV.", "A label such as Pt1 counts that element's sites, in the structure's order.", "The formation energy is relative to double hcp La, ferromagnetic fcc Co (lower in r²SCAN than its usual form), fcc Pt and diamond Si.", "Our list of phases has no other structure of this formula, so none was compared.", "r²SCAN puts the magnetic metals Cr, Fe and Co too low in energy beside many of their compounds, so one that has been made can seem unstable, most of all where that element is among its competing phases. In our tests, the formation energies of CoSb, Co₂P, Zr₂Co, HfCo₂, FeGe, FeSi and Cr₃Si lay about 0.1 to 0.2 eV per atom above measured ones, but those of Pt's alloys with Cr or Fe (CrPt₃, FePt, FePt₃ and Fe₃Pt) lay about as far below.", "r²SCAN can give a metal moments that are too large, or that the real one lacks, and can choose the wrong order."], "structure": {"cell": {"a": 4.243, "c": 9.922}, "sites": [["La", "2g", 0, 0.5, 0.2509], ["Co", "1a", 0, 0, 0], ["Pt", "1b", 0.5, 0.5, 0], ["Pt", "2g", 0, 0.5, 0.6225], ["Si", "1c", 0.5, 0.5, 0.5], ["Si", "1d", 0, 0, 0.5], ["Si", "2g", 0, 0.5, 0.8769]], "relaxed_in": "r²SCAN", "before_relaxation": {"source": "a calculated one from the Alexandria database", "space_group": "P-4m2", "cell": {"a": 4.247, "c": 9.956}, "sites": [["La", "2g", 0, 0.5, 0.251], ["Co", "1a", 0, 0, 0], ["Pt", "1b", 0.5, 0.5, 0], ["Pt", "2g", 0, 0.5, 0.6241], ["Si", "1c", 0.5, 0.5, 0.5], ["Si", "1d", 0, 0, 0.5], ["Si", "2g", 0, 0.5, 0.8761]]}}, "values": {"formation_energy_eV_per_atom": -1.071, "energy_above_hull_meV_per_atom": 0, "cohesive_energy_eV_per_atom": 5.9, "band_gap_eV": 0.0, "states_at_fermi_level_per_eV_per_atom": 0.42, "unenhanced_sommerfeld_coefficient_mJ_per_K2_per_mol_of_atoms": 1.0, "density_g_per_cm3": 9.61, "volume_Å3_per_atom": 17.87, "magnetic_order": "antiferromagnetic", "kind_of_order_is_decided_in_this_method": true, "net_moment_μB_per_formula_unit": 0.0, "formation_energy_with_spin_orbit_eV_per_atom": -1.069, "band_gap_with_spin_orbit_eV": 0.0, "states_at_fermi_level_with_spin_orbit_per_eV_per_atom": 0.4, "dimensions_of_bonding": 3, "is_polar": false, "nearest_neighbours_Å": {"Co–Si": 2.45, "Pt–Si": 2.45, "La–Pt": 3.25}, "neighbours": {"La": "6 Pt (4 at 3.25 and 2 at 3.27 Å), 8 Si at 3.26 Å and 2 Co at 3.27 Å [1 more Si at 3.71 Å]", "Co": "4 Si at 2.45 Å, 4 Pt at 3.00 Å and 4 La at 3.27 Å", "Pt1": "4 Si at 2.45 Å, 4 Co at 3.00 Å and 4 La at 3.27 Å", "Pt2": "5 Si (4 at 2.45 and 1 at 2.52 Å) and 4 La at 3.25 Å", "Si1 and Si2": "4 Pt at 2.45 Å, 4 Si at 3.00 Å and 4 La at 3.26 Å", "Si3": "2 Co at 2.45 Å, 3 Pt (2 at 2.45 and 1 at 2.52 Å) and 4 La at 3.26 Å [1 more La at 3.71 Å]"}, "shortest_distances_of_other_pairs_Å": {"Pt–Pt": 3.86}, "lowest_mixture_of_other_formulas": [{"formula": "LaPt2Si2", "space_group": "P4/nmm", "share_of_atoms": 0.5, "formation_energy_eV_per_atom": -1.189, "structure_is_from": "the Materials Project"}, {"formula": "LaPtSi", "space_group": "I4_1md", "share_of_atoms": 0.3, "formation_energy_eV_per_atom": -1.249, "structure_is_from": "the Materials Project"}, {"formula": "CoSi", "space_group": "P2_13", "share_of_atoms": 0.2, "formation_energy_eV_per_atom": -0.479, "structure_is_from": "the Materials Project"}], "energy_above_that_mixture_meV_per_atom": -7}, "notes_on_the_results": {"notes": ["The relaxed crystal is itself among the listed phases, one from Alexandria."]}, "run_times": {"relaxation_and_ground_state": ["The learned potential PET-OMat, first guess at the structure, which DFT may not use (10 atoms): 11 s on 4 vCPUs (Intel Xeon).", "r²SCAN single point, 5 runs (10 atoms): from 14 s (64 k-points, spin-polarised) to 41 s (486 k-points, spin-polarised) on 4 vCPUs (AMD EPYC), summing to 2.0 min.", "r²SCAN single point, 7 runs (spin-polarised): from 16 s (20 atoms, 128 k-points, light settings) to 42 s (40 atoms, 81 k-points, light settings) on 16 vCPUs (AMD EPYC), summing to 3.1 min.", "r²SCAN relaxation, 2 runs (spin-polarised, 4 steps): 18 s (10 atoms, 256 k-points) and 30 s (20 atoms, 108 k-points) on 16 vCPUs (AMD EPYC).", "r²SCAN relaxation (20 atoms, 108 k-points, spin-polarised, 6 steps): 8.7 min on 16 vCPUs (AMD EPYC).", "r²SCAN single point, 2 runs (20 atoms, 256 k-points, spin-polarised): 4.7 to 4.8 min each on 16 vCPUs (AMD EPYC).", "r²SCAN single point with band energies (20 atoms, 256 k-points, bands at 72 k-points, spin-polarised): 76 s on 16 vCPUs (AMD EPYC).", "r²SCAN single point with density of states (20 atoms, 75 k-points, 600-point k-mesh for the density of states, spin-polarised): 34 s on 16 vCPUs (AMD EPYC).", "r²SCAN+SOC single point with density of states (20 atoms, 75 k-points, 600-point k-mesh for the density of states): 95 s on 16 vCPUs (AMD EPYC).", "Together these used 7.0 vCPU-hours."]}}